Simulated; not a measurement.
{"material": "amorphous SiO₂/largely crystalline HfO₂ with an oxide layer of 50% C and 50% Y", "family": "dipole layers between amorphous silica and largely crystalline hafnia", "design": {"dopant": "Y", "codopant": "C", "share": 50}, "added_cations_1e14_per_cm2": {"C": 3.63, "Y": 3.63}, "method": "Learned potentials made this structure. NEP89 quenched the two films, and PET-MAD relaxed them, and then, with every mass set to 25 u, melted the middle of the stack at 5000 K, held it at 3200 K for 4.5 ps, cooled it to 1400 K in 9 ps and then to 100 K, and relaxed it. r²SCAN at 500 eV (PAW, Γ point, dipole correction) then relaxed it for up to 12 steps, towards 0.12 eV/Å. Atoms tagged 0 stayed where the potentials put them, and those tagged 2 moved as one body. The undoped stacks' and crystalline oxides' values were calculated beforehand in the DFT code, with the same PAW files. A threshold shift is the vacuum step of a blank, which is the same stack with a layer of HfO₂, less this stack's. In trials with C alone, no chain of bonds joined the silica to the hafnia in 12 of 16 cells. The shift of such a cell is that of two separate faces with the oxide between them, and not of a bonded gate stack. About half of the carbon was free CO₂.", "check_against_measurements": "This method missed its check: for six elements, differences between mean shifts were 0.32 V off, where 0.25 was allowed and predicting no change gives 0.44. That supports a large change's direction, and not its size. The other quantities are unchecked. No measured shift was compared for C. Measured with Y alone, in other stacks: −0.14 V for 0.1 nm of its oxide, and −0.22 V for 0.7 nm (Zheng et al., IEEE Transactions on Electron Devices, 2022).", "limits": "There is no silicon channel, gate metal or fixed charge, and the layer was put at the interface by hand. The potentials have no explicit long-range electrostatics. PET-MAD's energies favour large dipoles more than r²SCAN's do, so it probably exaggerates differences between layers. The slab's free faces can set its gap. The melt's height is fixed by an assumed volume for each oxide, which the added thickness mostly repeats.", "note": "This is one small glass. Its step scatters from glass to glass by 0.6 to 1.2 V, depending on the layer, so only the mean of many is a prediction. A state's shares are as the DFT code divides it among the atoms, and another division would give other shares.", "zero_of_the_shifts": "The blank only adds HfO₂ to HfO₂, which should shift nothing, yet its vacuum step lies 0.26 ± 0.05 V from that of the stack with no layer, for an unknown cause. So the zero of these shifts is unsure by about that much, and those from the blank were mostly more negative than the measured ones.", "threshold_shift_of_all_cells_V": {"mean": -0.481, "standard_error": 0.088, "cells": 124, "mean_from_the_stack_with_no_layer": -0.215}, "r2SCAN": {"vacuum_step_hafnia_less_silica_eV": -1.876, "slab_gap_eV": 4.535, "highest_filled_state_shares": {"O": 0.95, "Si": 0.0, "Hf": 0.05, "C": 0.0, "Y": 0.0}, "lowest_empty_state_shares": {"O": 0.4, "Si": 0.0, "Hf": 0.59, "C": 0.0, "Y": 0.01}, "threshold_shift_V": 0.051, "largest_force_left_eV_per_angstrom": 0.803, "dopants": {"C": {"effective_coordination_number": 2.45, "oxygen_bond_angstrom": 1.221, "share_of_its_oxygens_on_Si": 0.0, "share_of_its_oxygens_on_Hf": 0.3}, "Y": {"effective_coordination_number": 5.56, "oxygen_bond_angstrom": 2.268, "share_of_its_oxygens_on_Si": 0.0, "share_of_its_oxygens_on_Hf": 0.85}}, "Si_O_Si_bridges": 47, "oxygens_on_one_Si": 2, "O_O_bonds": 0}, "structure_from_the_learned_potentials": {"cell_angstrom": [10.5, 10.5, 30.0], "elements": "O Si O O O O O O Si Si O O O Si O O O Si O O Si O O O Si Si O Si Si Si Si O O O O O O Si Si O Si O Si O O O O O Si Si O O O Si O O O Si O O Si O Si O O Si Si O O O O O Hf O O O Hf O O O O O O O O O Hf O Hf O O O O O O O Hf O O O O O Hf O Hf O O O Hf O Hf Hf Hf O O O Hf O Hf Hf O O O Hf Hf O Hf O Hf O O Hf O O O Hf O Hf Hf Hf O Hf O O C O O O C C O O O Y O O O Y C O O O O Y O Y", "tags": "1100001100011111010100011011000110001000100101011100010010010101011010002121112222112222121221221112211112122222121211112112212221221111121221111111111111111111111111", "positions_angstrom": [[0.801, 3.71, 12.803], [0.792, 1.126, 9.374], [7.84, 9.416, 5.755], [8.157, 5.403, 7.544], [1.144, 0.239, 6.002], [3.814, 4.537, 5.742], [6.788, 8.738, 10.354], [6.922, 0.888, 9.72], [5.002, 1.686, 6.278], [2.759, 5.348, 6.705], [5.724, 2.92, 5.532], [4.793, 1.552, 12.325], [4.704, 10.25, 10.275], [4.577, 10.484, 11.899], [7.377, 5.793, 10.844], [5.918, 7.085, 12.352], [7.448, 3.324, 9.053], [8.885, 5.43, 11.307], [1.737, 1.59, 8.124], [3.133, 9.85, 12.312], [8.158, 5.497, 5.917], [0.932, 2.723, 5.804], [3.029, 6.828, 6.124], [9.463, 4.867, 9.897], [9.719, 8.264, 11.799], [9.995, 9.21, 8.808], [9.69, 8.604, 10.236], [1.455, 2.644, 11.817], [6.322, 9.556, 6.321], [4.019, 7.942, 6.739], [8.679, 4.283, 8.595], [4.974, 5.782, 10.163], [9.829, 6.649, 11.863], [1.177, 5.092, 6.604], [6.14, 9.698, 7.939], [0.122, 8.522, 5.759], [1.347, 1.191, 12.582], [4.744, 5.787, 8.601], [5.435, 4.437, 5.986], [9.903, 0.354, 8.857], [5.895, 5.692, 11.482], [5.652, 0.36, 5.661], [0.051, 3.935, 6.382], [5.365, 4.326, 12.234], [9.838, 3.474, 7.776], [5.139, 2.887, 10.114], [8.956, 8.503, 7.795], [1.519, 10.476, 10.307], [1.6, 10.234, 11.916], [6.256, 2.26, 9.151], [4.578, 7.365, 8.176], [5.369, 8.294, 5.907], [9.338, 4.465, 5.428], [6.705, 8.476, 11.968], [8.583, 6.984, 5.517], [2.973, 9.179, 6.649], [0.662, 2.401, 10.388], [1.333, 9.26, 6.606], [5.412, 1.902, 7.823], [2.965, 3.181, 11.541], [9.041, 8.372, 6.173], [5.799, 9.664, 12.62], [1.845, 1.586, 6.504], [8.262, 8.619, 12.502], [5.596, 4.886, 7.548], [4.566, 3.01, 11.608], [6.134, 9.972, 9.523], [3.397, 1.702, 6.095], [0.5, 9.101, 12.396], [3.217, 5.222, 8.288], [0.969, 8.95, 8.162], [6.674, 5.241, 5.287], [6.447, 7.76, 24.286], [4.166, 4.283, 18.997], [10.403, 6.021, 24.66], [9.401, 7.66, 18.715], [2.74, 9.667, 19.279], [9.432, 4.213, 18.727], [2.345, 9.517, 24.707], [5.15, 9.509, 24.656], [2.664, 4.262, 22.883], [10.444, 4.273, 22.696], [4.031, 9.591, 21.016], [8.954, 1.804, 16.67], [2.346, 6.012, 24.701], [7.919, 0.763, 22.895], [6.445, 0.76, 24.283], [7.591, 9.514, 24.713], [10.323, 4.413, 20.538], [10.45, 0.764, 22.699], [9.948, 9.957, 15.349], [10.396, 2.525, 24.65], [2.669, 0.762, 22.892], [6.892, 0.832, 18.465], [5.2, 7.754, 22.698], [7.922, 7.767, 22.902], [3.011, 2.585, 19.423], [9.713, 4.578, 15.547], [9.759, 7.774, 15.863], [5.193, 4.259, 22.69], [2.339, 2.516, 24.702], [8.624, 4.456, 12.542], [8.18, 2.562, 18.588], [9.131, 9.531, 20.993], [9.682, 3.594, 13.907], [10.452, 7.778, 22.707], [3.332, 6.179, 13.467], [7.916, 4.268, 22.89], [3.784, 6.011, 23.173], [7.587, 2.514, 24.701], [9.034, 6.017, 23.186], [1.196, 4.266, 24.279], [2.685, 5.821, 19.231], [5.199, 0.756, 22.695], [1.676, 3.932, 19.948], [5.149, 6.005, 24.652], [5.137, 7.694, 20.571], [1.804, 1.052, 19.923], [10.188, 7.691, 20.529], [5.519, 1.769, 17.159], [5.144, 2.512, 24.649], [6.429, 9.12, 20.03], [1.943, 9.893, 17.537], [1.202, 7.767, 24.29], [1.196, 0.766, 24.284], [3.937, 5.939, 21.095], [3.785, 9.513, 23.178], [7.592, 6.01, 24.71], [9.029, 2.517, 23.176], [9.602, 0.687, 18.814], [10.401, 9.525, 24.67], [3.78, 2.513, 23.172], [6.811, 2.892, 20.169], [8.802, 1.829, 13.842], [6.201, 0.895, 15.584], [8.129, 0.765, 15.28], [1.71, 5.849, 17.59], [6.442, 4.261, 24.278], [10.494, 0.574, 20.604], [9.038, 9.517, 23.19], [2.67, 7.765, 22.895], [5.511, 4.405, 20.56], [9.579, 2.475, 20.926], [9.156, 5.988, 21.12], [2.346, 6.316, 14.056], [6.73, 3.246, 17.426], [6.324, 6.135, 20.144], [1.095, 9.193, 20.296], [4.449, 8.815, 15.983], [2.588, 2.42, 16.307], [5.205, 8.727, 16.864], [3.592, 7.733, 19.162], [2.027, 2.541, 17.502], [8.058, 9.405, 18.707], [3.844, 2.609, 16.211], [4.218, 0.971, 18.699], [4.173, 2.53, 21.05], [5.667, 0.736, 20.478], [9.317, 8.912, 15.858], [1.052, 6.262, 20.311], [8.133, 9.256, 16.346], [1.83, 2.035, 15.384], [3.698, 8.911, 15.115], [0.555, 0.826, 16.931], [1.356, 6.459, 14.643], [10.154, 5.89, 17.136]]}, "structure_after_r2SCAN": {"cell_angstrom": [10.5, 10.5, 30.0], "elements": "O Si O O O O O O Si Si O O O Si O O O Si O O Si O O O Si Si O Si Si Si Si O O O O O O Si Si O Si O Si O O O O O Si Si O O O Si O O O Si O O Si O Si O O Si Si O O O O O Hf O O O Hf O O O O O O O O O Hf O Hf O O O O O O O Hf O O O O O Hf O Hf O O O Hf O Hf Hf Hf O O O Hf O Hf Hf O O O Hf Hf O Hf O Hf O O Hf O O O Hf O Hf Hf Hf O Hf O O C O O O C C O O O Y O O O Y C O O O O Y O Y", "tags": "1100001100011111010100011011000110001000100101011100010010010101011010002121112222112222121221221112211112122222121211112112212221221111121221111111111111111111111111", "positions_angstrom": [[0.756, 3.559, 12.869], [0.8, 1.108, 9.37], [7.84, 9.416, 5.755], [8.157, 5.403, 7.544], [1.144, 0.239, 6.002], [3.814, 4.537, 5.742], [6.79, 8.722, 10.344], [6.926, 0.881, 9.723], [5.002, 1.686, 6.278], [2.759, 5.348, 6.705], [5.724, 2.92, 5.532], [4.773, 1.523, 12.323], [4.706, 10.239, 10.262], [4.575, 10.46, 11.884], [7.361, 5.739, 10.911], [5.895, 7.074, 12.353], [7.448, 3.324, 9.053], [8.868, 5.353, 11.341], [1.737, 1.59, 8.124], [3.146, 9.795, 12.29], [8.158, 5.497, 5.917], [0.932, 2.723, 5.804], [3.029, 6.828, 6.124], [9.445, 4.85, 9.911], [9.712, 8.22, 11.788], [9.995, 9.21, 8.808], [9.68, 8.582, 10.231], [1.448, 2.581, 11.82], [6.322, 9.556, 6.321], [4.019, 7.942, 6.739], [8.679, 4.283, 8.595], [4.98, 5.766, 10.161], [9.783, 6.604, 11.88], [1.177, 5.092, 6.604], [6.14, 9.698, 7.939], [0.122, 8.522, 5.759], [1.357, 1.118, 12.559], [4.744, 5.787, 8.601], [5.435, 4.437, 5.986], [9.903, 0.354, 8.857], [5.863, 5.668, 11.499], [5.652, 0.36, 5.661], [0.051, 3.935, 6.382], [5.314, 4.309, 12.254], [9.838, 3.474, 7.776], [5.147, 2.873, 10.127], [8.956, 8.503, 7.795], [1.53, 10.445, 10.288], [1.613, 10.169, 11.891], [6.26, 2.254, 9.15], [4.578, 7.365, 8.176], [5.369, 8.294, 5.907], [9.338, 4.465, 5.428], [6.696, 8.453, 11.952], [8.583, 6.984, 5.517], [2.973, 9.179, 6.649], [0.652, 2.368, 10.394], [1.333, 9.26, 6.606], [5.412, 1.902, 7.823], [2.944, 3.142, 11.544], [9.041, 8.372, 6.173], [5.803, 9.647, 12.598], [1.845, 1.586, 6.504], [8.254, 8.603, 12.512], [5.596, 4.886, 7.548], [4.547, 2.983, 11.608], [6.141, 9.968, 9.518], [3.397, 1.702, 6.095], [0.509, 9.039, 12.374], [3.217, 5.222, 8.288], [0.969, 8.95, 8.162], [6.674, 5.241, 5.287], [6.325, 6.93, 24.318], [4.039, 3.474, 19.008], [10.282, 5.191, 24.691], [9.288, 6.844, 18.779], [2.621, 8.859, 19.3], [9.278, 3.382, 18.764], [2.223, 8.688, 24.739], [5.028, 8.679, 24.688], [2.542, 3.432, 22.915], [10.322, 3.443, 22.728], [3.895, 8.755, 21.056], [8.893, 1.048, 16.67], [2.224, 5.182, 24.732], [7.798, -0.067, 22.927], [6.324, -0.069, 24.315], [7.47, 8.684, 24.744], [10.202, 3.579, 20.562], [10.329, -0.066, 22.731], [9.87, 9.22, 15.317], [10.274, 1.695, 24.682], [2.548, -0.068, 22.923], [6.766, -0.03, 18.496], [5.079, 6.924, 22.73], [7.8, 6.937, 22.934], [2.903, 1.772, 19.4], [9.538, 4.008, 15.567], [9.675, 7.055, 15.936], [5.071, 3.429, 22.722], [2.218, 1.687, 24.733], [8.628, 4.316, 12.531], [8.016, 1.744, 18.566], [9.013, 8.708, 21.02], [9.57, 3.236, 13.839], [10.33, 6.948, 22.739], [2.862, 6.124, 12.573], [7.794, 3.438, 22.922], [3.662, 5.182, 23.205], [7.465, 1.684, 24.733], [8.912, 5.187, 23.218], [1.074, 3.436, 24.311], [2.563, 5.002, 19.225], [5.077, -0.074, 22.727], [1.544, 3.099, 19.932], [5.027, 5.175, 24.683], [5.003, 6.866, 20.597], [1.642, 0.256, 19.872], [10.1, 6.867, 20.583], [5.459, 0.762, 17.095], [5.023, 1.682, 24.68], [6.283, 8.29, 20.041], [1.747, 9.0, 17.587], [1.08, 6.937, 24.321], [1.075, -0.064, 24.316], [3.795, 5.118, 21.122], [3.664, 8.683, 23.21], [7.47, 5.18, 24.742], [8.908, 1.688, 23.208], [9.442, -0.093, 18.876], [10.28, 8.695, 24.702], [3.658, 1.683, 23.204], [6.661, 2.071, 20.174], [8.771, 1.426, 13.816], [6.298, 0.13, 15.476], [8.201, 0.135, 15.12], [1.57, 5.048, 17.606], [6.32, 3.432, 24.31], [10.375, -0.238, 20.646], [8.916, 8.688, 23.222], [2.549, 6.935, 22.926], [5.36, 3.576, 20.589], [9.468, 1.655, 20.996], [9.054, 5.165, 21.156], [2.042, 6.127, 13.401], [6.535, 2.329, 17.413], [6.184, 5.3, 20.178], [0.992, 8.392, 20.368], [3.921, 8.47, 15.806], [2.516, 1.418, 16.283], [4.62, 8.703, 16.718], [3.483, 6.915, 19.167], [1.964, 1.718, 17.452], [7.971, 8.597, 18.777], [3.776, 1.541, 16.158], [4.081, 0.115, 18.755], [4.02, 1.71, 21.068], [5.528, -0.085, 20.505], [9.242, 8.2, 15.912], [0.936, 5.431, 20.323], [8.105, 8.578, 16.447], [1.748, 0.946, 15.408], [3.258, 8.265, 14.899], [0.416, 0.018, 17.041], [1.235, 6.151, 14.242], [10.002, 5.174, 17.246]]}, "run_times": ["melt and quench of 2 cells with the learned potential PET-MAD, 64 runs (166 atoms): 2,106 to 6,745 s each on 4 vCPUs (AMD EPYC, Intel Xeon).", "r²SCAN relaxation, 125 runs (166 atoms): 161 to 999 s each on 16 vCPUs (AMD EPYC, Intel Xeon).", "HSE06 single point, 4 runs (166 atoms): 435 to 1,223 s each on 16 vCPUs (AMD EPYC, Intel Xeon)."]}